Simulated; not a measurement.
{"formula": "Ag4HgGe2S7", "space_group": "Cc", "property": "electronic permittivity and Born charges", "method": {"name": "HSE06 perturbation theory, with the ions held, on the structure from r²SCAN", "program": "dft", "known_error": "In our tests of HSE06 on 19 crystals without moments, the electronic permittivity was typically 2% from the measured one, and at worst 35% too low."}, "notes": ["Those differ slightly, which adds to the error of any difference between the runs, and can by itself fail a check.", "The structure's stability wasn't tested in HSE06.", "The values leave out spin–orbit coupling.", "The remaining notes are on the crystal's structure and ground state.", "r²SCAN puts Cu's and Ag's filled d levels too high, so such a compound's gap is typically 0.6 to 1.1 eV too narrow, and can close."], "caution": "Some of these results are doubtful; see the notes after them.", "values": {"electronic_permittivity": null, "refractive_index": null, "principal_refractive_indices": null, "birefringence": null, "reflectance_below_the_gap": null, "electronic_polarisability_Å3_per_formula_unit": null, "electronic_permittivity_tensor": null, "born_charges_e": null}, "structure": {"cell": {"a": 17.621, "b": 6.818, "c": 10.585, "beta": 92.79}, "sites": [["Ag", "4a", 0, 0.1067, 0], ["Ag", "4a", 0.0644, 0.2815, 0.3645], ["Ag", "4a", 0.2144, 0.3136, 0.0716], ["Ag", "4a", 0.2775, 0.1711, 0.4555], ["Hg", "4a", 0.4293, 0.1648, 0.186], ["Ge", "4a", 0.1385, 0.179, 0.7119], ["Ge", "4a", 0.3487, 0.3291, 0.7844], ["S", "4a", 0.0495, 0.3299, 0.8215], ["S", "4a", 0.1074, 0.1254, 0.1683], ["S", "4a", 0.1638, 0.3384, 0.5404], ["S", "4a", 0.2439, 0.1703, 0.8556], ["S", "4a", 0.3147, 0.3594, 0.2522], ["S", "4a", 0.3902, 0.1855, 0.6122], ["S", "4a", 0.4342, 0.2882, 0.9418]], "relaxed_in": "r²SCAN", "starting_structure": "a calculated one from the Materials Project"}, "ground_state": {"method": "r²SCAN", "program": "dft", "energy_above_hull_meV_per_atom": 3, "magnetic_order": "none"}, "notes_on_the_results": {"notes": ["The numbers that follow are only as calculated, and are too unsure to count as results. The response to a field didn't converge with the k-points of our usual mesh, and no finer one was run.", "Electronic permittivity ε∞, with the ions held: 6.07 along b, and from 5.96 to 6.48 in the plane of a and c, with a mean of 6.17. Well below the gap and above the vibrations, the mean gives a refractive index of 2.484, and the birefringence is 0.104.", "Born charges in e, as means over directions, with their range over an element's sites: Ag +1.08 to +1.12, Hg +2.61, Ge +2.98 to +3.01, S −1.96 to −1.66.", "Where the gap without exact exchange is narrow or closed, as it is here, HSE06's electronic permittivity can be far off."]}, "run_times": {"this_property": ["HSE06 single point (28 atoms, 16 k-points): 80 s on 16 vCPUs (AMD EPYC).", "HSE06 DFPT permittivity and Born charges with their ground state (28 atoms, 16 k-points): 52 min on 32 vCPUs (AMD EPYC).", "r²SCAN DFPT permittivity and Born charges with their ground state (28 atoms, 16 k-points): 5.3 min on 16 vCPUs (AMD EPYC).", "r²SCAN DFPT permittivity and Born charges with their ground state (28 atoms, 45 k-points, 144-point k-mesh for the density and further k-points of its own for the field's response): 8.1 min on 16 vCPUs (AMD EPYC).", "Together these used 32 vCPU-hours."]}}